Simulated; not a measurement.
{"formula": "LaAuSb2", "space_group": "P4/nmm", "property": "relaxed structure and ground state", "method": {"name": "MS2", "program": "VASP 6.6.1", "in_general": "The crystal is relaxed with density functional theory in VASP, a plane-wave PAW code, using MS2, a meta-GGA functional, with spin. DFT starts from a learned potential's guess (PET-MAD or PET-OMat) where that lies near the starting structure, and from the starting structure too where the guess goes far. A few collinear magnetic orders are tried wherever a moment survives, and the relaxation keeps the starting symmetry unless such an order lowers it. All this is at 0 K, for perfectly ordered crystals, without zero-point energy, spin–orbit coupling, a Hubbard U or long-range dispersion forces. VASP gives the energies, forces and stresses, and our own optimiser moves the atoms and the cell, with the stress corrected for the finite cutoff. In our tests, runs on one structure settled in states up to 0.17 eV per atom apart, and volumes were up to 8% too small."}, "values": {"volume_Å3_per_atom": 25.55, "density_g_per_cm3": 9.41, "formation_energy_eV_per_atom": -0.829, "band_gap_eV": 0.0, "magnetic_order": "none"}, "structure": {"origin_choice": 2, "cell": {"a": 4.429, "c": 10.422}, "sites": [["La", "2c", 0.25, 0.25, 0.2522], ["Au", "2a", 0.75, 0.25, 0], ["Sb", "2b", 0.75, 0.25, 0.5], ["Sb", "2c", 0.25, 0.25, 0.8303]], "relaxed_in": "MS2", "starting_structure": "a measured one from the Crystallography Open Database", "before_relaxation": {"space_group": "P4/nmm", "origin_choice": 2, "cell": {"a": 4.436, "c": 10.432}, "sites": [["La", "2c", 0.25, 0.25, 0.2468], ["Au", "2a", 0.75, 0.25, 0], ["Sb", "2b", 0.75, 0.25, 0.5], ["Sb", "2c", 0.25, 0.25, 0.8306]]}}, "measured": ["Measured at an unlisted temperature: a = 4.436 Å and c = 10.432 Å (Journal of Alloys and Compounds 245, 5, 1996; COD 1510213). The relaxed volume is 0.4% smaller. In the measured cell, the relaxed fractional coordinates put every atom within 0.06 Å of its measured place."], "notes_on_the_results": {"notes": ["Relaxed LaAuSb₂: space group P4/nmm, 8 atoms in the primitive cell, 25.55 Å³ per atom, 9.41 g/cm³", "Neighbours: La has 8 Sb (4 at 3.25 and 4 at 3.40 Å) and 4 Au at 3.44 Å [distorted cuboctahedron]. Au has 4 Sb at 2.83 Å, 4 Au at 3.13 Å and 4 La at 3.44 Å. Sb1 has 4 Sb at 3.13 Å and 4 La at 3.40 Å. Sb2 has 4 Au at 2.83 Å and 4 La at 3.25 Å.", "Formation energy: −0.829 eV per atom, from double hcp La (space group P6_3/mmc), fcc Au (space group Fm-3m) and rhombohedral Sb (space group R-3m).", "Magnetism: no moments. No lower state came from starting with parallel spins.", "Band gap (MS2): none, so it is a metal. Its electrons could fill whole bands, but these overlap the next by at least 0.98 eV. The density of states at the Fermi level, averaged over about 0.1 eV, is 0.29 per eV per atom."]}, "run_times": {"this_calculation": ["VASP, MS2 single point, 4 runs (8 atoms): from 9.5 min (128 k-points, light settings) to 23 min (128 k-points, spin-polarised, light settings) on 4 vCPUs (AMD EPYC), summing to 61 min.", "The learned potential PET-OMat, finite-difference Hessian to precondition DFT's relaxation, 2 runs (8 atoms): 10 to 11 s each on 4 vCPUs (AMD EPYC).", "VASP, MS2 relaxation, 2 runs (8 atoms): 6.9 min (100 k-points, 4 steps) and 21 min (256 k-points, 5 steps) on 16 vCPUs.", "VASP, MS2 single point with band energies (8 atoms, 256 k-points, bands at 72 k-points): 19 min on 16 vCPUs (AMD EPYC).", "Together these used 17 vCPU-hours."]}}